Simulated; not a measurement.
{"material": "bilayer YCI", "family": "bilayers of layered halides, oxides and other crystals", "design": {"layer": "YCI"}, "joint": "bilayer YCI", "method": "Two layers in vacuum, at 0 K, with their atoms and lattice relaxed in r²SCAN+rVV10 (PAW, 500 eV, and 700 eV for the lattice). They are also pressed up to 1.2 Å closer and relaxed again, and the lower minimum is kept. Stiffnesses are those between the layers' centres of mass, with each plane of atoms free to move as a whole, and that for shear is the mean of two directions. The parted layers keep the joint's lattice. Where a crystal has two unlike gaps that alternate, only one is calculated. Band gaps are found on a k-mesh, where any spin–orbit shift is r²SCAN's, and any shift to HSE06 is interpolated from a mesh that may be coarser. Energies and forces have no spin–orbit coupling or dipole correction. No other stacking, magnetic order or charge-density wave is sought.", "check_against_measurements": {"summary": "The gap was compared with those of 43 bulk crystals (Crystallography Open Database), 36 of them with halogens outermost. On the 40 that gave a value it was 0.02 Å too wide on average, and 0.11 Å off in a change between two of them, against 1.0 Å for predicting none. Only three had gaps under 2 Å, which came out about 0.16 Å too narrow, and without them the error is 0.09 Å against 0.46. All but one had at most 8 atoms in a layer's cell, as only half of the list does. The comparison leaves out hydroxides, which are unchecked, and five layers with pnictogens outermost that had been compared earlier, one of which was 1.1 Å wider than its bulk crystal. The stiffnesses were compared with 13 crystals' each, nearly all from a bulk crystal's elastic constants or vibrations, which needn't be a bilayer's. A change in the shear stiffness was off by a factor of 2.3, against 2.7 for predicting none, and one in the normal stiffness by a factor of 2.6, which is no better than predicting none. Without that same pnictogen the factors are 1.5 and 1.9. The work of separation is unchecked.", "properties": {"gap between the layers": {"bar": "met", "least_change_taken_as_resolved": "0.35 Å"}}, "failed": {"normal stiffness": "an error in a change of 0.96 in the logarithm, against a bar of 0.25 and 0.88 for predicting no change"}}, "caution": "Some of these results are doubtful; see the notes after them.", "start": "The layers began as they lie in a measured crystal, of space group 12 (the Crystallography Open Database's entry 8103927; Zeitschrift für Kristallographie 209, 281, 1994). Their gap began at 3.49 Å. Once relaxed, they were pressed 1.2 Å closer and relaxed again, which led to the same energy, within 0.002 J/m².", "spins": "The calculation has no spin polarisation, since parallel spins didn't lower the energy of one layer, as it began, by over 5 meV a cell.", "k_mesh": [16, 15], "values": {"normal_stiffness_GPa_per_nm": 40.8, "breathing_mode_per_cm": 20.6, "breathing_mode_share_of_rigid_motion": 0.99, "shear_stiffness_GPa_per_nm": 9.3, "shear_modes_per_cm": [9.4, 10.3], "gap_between_outermost_nuclei_angstrom": 3.506, "nearest_atoms": "I–I", "nearest_distance_angstrom": 4.19, "work_of_separation_J_per_m2": 0.243, "rigid_pull_angstrom_and_J_per_m2": [[-0.361, 0.0426], [-0.181, 0.0089], [-0.001, 0.0], [0.179, 0.0061], [0.359, 0.0204], [0.539, 0.0387], [0.719, 0.0582], [0.899, 0.0773], [1.079, 0.0951]], "one_layer_as_it_lies_in_the_joint": {"method": "r²SCAN+rVV10 without spin–orbit coupling", "band_gap_eV": 0}, "bilayer": {"method": "r²SCAN+rVV10 without spin–orbit coupling", "band_gap_eV": 0}}, "structure_before_relaxing": {"lattice_angstrom": [[3.866, 0.0, 0.0], [-1.933, 3.587, 0.0], [0.0, 0.0, 32.4]], "symbols": ["Y", "Y", "C", "C", "I", "I", "Y", "Y", "C", "C", "I", "I"], "positions_angstrom": [[1.933, 2.606, 12.415], [0.0, 0.981, 9.587], [0.0, 3.023, 10.683], [1.933, 0.564, 11.319], [0.0, 1.405, 14.457], [1.933, 2.182, 7.545], [1.933, 3.147, 22.813], [0.0, 1.522, 19.985], [0.0, 3.564, 21.081], [1.933, 1.105, 21.717], [0.0, 1.946, 24.855], [1.933, 2.724, 17.943]], "layer": [0, 0, 0, 0, 0, 0, 1, 1, 1, 1, 1, 1]}, "structure": {"lattice_angstrom": [[3.8876, 0.0019, 0.0], [-1.9421, 3.6202, 0.0], [0.0, 0.0, 32.4]], "symbols": ["Y", "Y", "C", "C", "I", "I", "Y", "Y", "C", "C", "I", "I"], "positions_angstrom": [[1.945, 2.594, 12.352], [-0.001, 0.895, 9.587], [0.001, 2.981, 10.64], [1.943, 0.508, 11.3], [0.001, 1.42, 14.447], [1.943, 2.068, 7.492], [1.947, 3.274, 22.814], [0.001, 1.575, 20.049], [0.003, 3.66, 21.101], [1.944, 1.187, 21.761], [0.003, 2.101, 24.909], [1.945, 2.748, 17.954]], "layer": [0, 0, 0, 0, 0, 0, 1, 1, 1, 1, 1, 1]}, "notes_on_the_results": {"warnings": ["The lack of a band gap may be false. Many crystals with a partly filled d shell owe theirs to opposed spins, ordered orbitals or a distortion, and none of those was sought."]}, "run_times": ["r²SCAN+rVV10 single points (6 atoms): 25 s on 4 vCPUs (AMD EPYC).", "r²SCAN+rVV10 single points (6 atoms): 25 s on 16 vCPUs (Intel Xeon).", "r²SCAN+rVV10 relaxation of the lattice in the DFT code, 2 runs (12 atoms): 230 to 489 s each on 16 vCPUs (AMD EPYC, Intel Xeon).", "r²SCAN+rVV10 relaxation (12 atoms): 16 s on 16 vCPUs (AMD EPYC).", "r²SCAN+rVV10 relaxation, 2 runs (6 atoms): 71 to 72 s each on 4 vCPUs (AMD EPYC).", "r²SCAN+rVV10 single points, 7 runs (12 atoms): 80 to 1,018 s each on 16 vCPUs (AMD EPYC, Intel Xeon).", "r²SCAN+rVV10 band edges, 2 runs (6 to 12 atoms): 16 to 23 s each on 16 vCPUs (AMD EPYC)."]}